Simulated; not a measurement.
{"material": "I4/mmm PbF₄(001) on P4/nmm LaCuOS(001)", "family": "junctions of semiconductors and insulators", "design": {"substrate": "LaCuOS", "film": "PbF4", "fit": 1}, "method": "One abrupt interface between two stoichiometric slabs in vacuum, at 0 K, with the film strained to the substrate. Indices are on the axes of each space group's standard setting. Each crystal was relaxed beforehand in r²SCAN+rVV10 in VASP. The learned potential PET-MAD ranked its faces and endings, and with D3 chose the arrangement, and but for magnetic metals and some other magnets set the film's thinning and inner displacements and each slab's far face, which DFT holds as they are. r²SCAN+rVV10 in our DFT code (PAW, 480 eV, dipole correction) relaxed up to 6 Å on each side of the interface, and the same atoms of each slab alone, for up to three pairs of endings. The values are those of the pair with the highest work of separation less the cost of its two cuts, which is the potential's less what the bare slabs gain in DFT. Band edges are those of the unstrained bulk crystals in HSE06, plus any spin–orbit shift from r²SCAN in VASP, lined up by the atoms' potentials in each slab's middle, and followed to the interface along any field there.", "check_against_measurements": {"summary": "The valence offsets were compared with published measurements on 103 pairs, whatever face was measured, and the conduction offsets on 40, many of them derived from measured gaps. They were 0.91 and 0.93 eV off (root mean square). Half of the valence offsets were within 0.38 eV, but 19 missed by over 1 eV, and the worst by 3.9 eV. Sorted afterwards, those with a face that is said to be made neutral by a partly filled plane, or with a warning of a field, did no better than predicting no change, and those with a gap of over 6 eV were about 1.2 eV off. The work and the dipole are unchecked. About a fifth of the library was added after this comparison: most of its magnets, ordered alloys and semimetals, every crystal of over 24 atoms, and those with Pr, Nd or a noble gas.", "properties": {"valence offset": {"bar": "missed, with a mean error in a change of 0.92 eV, against a bar of 0.35 and 1.76 for predicting no change", "least_change_taken_as_resolved": "0.95 eV"}, "conduction offset": {"bar": "missed, with a mean error in a change of 0.70 eV, against a bar of 0.35 and 1.42 for predicting no change", "least_change_taken_as_resolved": "0.95 eV"}}}, "known_limit": "Our DFT code often warns that a k-mesh, which is shifted off Γ, lacks the crystal's symmetry. For 107 bulk crystals with that warning, the HSE06 gaps were within 0.1 eV of VASP's. Its effect on the slabs is untested.", "warnings": ["Nothing tests how far the two crystals would react in time, or whether this interface could be grown. Other faces, endings or oxygen contents can give very different values."], "caution": "Some of these results are doubtful; see the notes after them.", "substrate": {"formula": "LaCuOS", "space_group": "P4/nmm", "lattice_lengths_A": [3.965, 3.965, 8.464], "face": "(001)", "cells_in_the_ending": 1, "outer_planes_before_relaxing": "Cu, S at 1.3 Å, La at 3.0 Å (the cut goes through a plane of Cu₂, and leaves it partly filled, with Cu)", "on_the_relaxed_bare_face": "each element's outermost atom lies at a depth of 0.0 Å for Cu, 0.8 Å for S, 2.5 Å for La and 3.8 Å for O", "hse06_gap_eV": 2.86, "r2scan_rvv10_gap_without_spin_orbit_coupling_eV": 1.91, "spin_orbit_coupling_included": true, "bare_ionisation_energy_eV": 5.01, "bare_electron_affinity_eV": 2.15}, "film": {"formula": "PbF4", "space_group": "I4/mmm", "lattice_lengths_A": [4.281, 4.281, 7.691], "face": "(001)", "cells_in_the_ending": 1, "outer_planes_before_relaxing": "F, PbF₂ at 2.0 Å", "on_the_relaxed_bare_face": "each element's outermost atom lies at a depth of 0.0 Å for F and 1.9 Å for Pb", "note": "The lattice lengths are the unstrained crystal's, and the bare levels the strained film's.", "hse06_gap_eV": 3.76, "r2scan_rvv10_gap_without_spin_orbit_coupling_eV": 2.58, "spin_orbit_coupling_included": true, "bare_ionisation_energy_eV": 11.9, "bare_electron_affinity_eV": 8.14}, "fit": "4 cells of PbF₄(001) on 5 of LaCuOS(001), with [010] along [120], in 78.6 Å² and 220 atoms; the film is strained by +3.5% and +3.5% in the plane and −0.9% along its normal", "values": {"valence_offset_eV": -2.69, "conduction_offset_eV": -1.79, "work_of_separation_J_per_m2": 2.13, "shortest_distance_across_A": 1.83, "interface_dipole_eV": 4.2, "alignment": "staggered (type II), with the lower conduction edge in PbF₄ and the higher valence edge in LaCuOS"}, "standard_errors": {"valence_offset_eV": 0.2, "conduction_offset_eV": 0.2, "interface_dipole_eV": 0.2}, "definitions": {"valence_offset_eV": "The film's valence edge less the substrate's.", "conduction_offset_eV": "The film's conduction edge less the substrate's.", "work_of_separation_J_per_m2": "The energy to part the interface into two relaxed slabs, with the film still strained.", "shortest_distance_across_A": "The shortest distance between an atom of the substrate and one of the film.", "interface_dipole_eV": "How far joining raises the film's levels against the substrate's, from where a common vacuum level puts them.", "standard_errors": "Rough allowances for tied endings, a field in a slab, charge in r²SCAN's bands or a semimetal's gap on the k-mesh. They aren't statistical, and leave out the method's own error."}, "search": ["the learned potential PET-MAD, with D3's dispersion, relaxed 32 placings, and has a work of separation of 2.32 J/m² for this one", "LaCuOS ends, before relaxing and in one cell of its face, in Cu, S at 1.3 Å, La at 3.0 Å (the cut goes through a plane of Cu₂, and leaves it partly filled, with Cu)", "PbF₄ ends, before relaxing and in one cell of its face, in F, PbF₂ at 2.0 Å"], "other_endings": [], "bonding": "shortest distance across 1.83 Å (F–Cu, the film's atom first); contacts within 1.17 times their covalent radii and 0.7 Å of both atoms' shortest: F–Cu 16.5 per nm² at 1.83–2.13 Å, F–La 3.8 per nm² at 2.45–2.51 Å", "structure": {"cell_A": [[3.965, 7.929, 0.0], [-7.929, 3.965, 0.0], [0.0, 0.0, 60.48]], "symbols": "Cu S La O O La S Cu Cu S La O O La S Cu Cu S La O O La S Cu Cu S La O O La S Cu Cu S La O O La S Cu Cu S La O O La S Cu Cu S La O O La S Cu Cu S La O O La S Cu Cu S La O O La S Cu Cu S La O O La S Cu Cu S La O O La S Cu Cu S La O O La S Cu Cu S La O O La S Cu Cu S La O O La S Cu Cu S La O O La S Cu F Pb F F F F Pb F F F F Pb F F F F Pb F F F F Pb F F F F Pb F F F F Pb F F F F Pb F F F F Pb F F F F Pb F F F F Pb F F F F Pb F F F F Pb F F F F Pb F F F F Pb F F F F Pb F F F F Pb F F F F Pb F F F F Pb F F F F Pb F F F", "substrate_atoms": 120, "positions_from_the_learned_potential_A": [[-3.97, 3.95, 7.71], [-3.96, 5.94, 8.5], [-1.98, 3.97, 10.25], [-3.96, 3.96, 11.49], [-1.98, 5.95, 11.51], [-3.96, 5.95, 12.77], [-1.98, 3.96, 14.36], [-3.96, 3.96, 15.71], [-1.98, 5.95, 15.71], [-3.96, 5.95, 17.06], [-1.98, 3.96, 18.67], [-3.96, 3.96, 19.94], [-1.98, 5.95, 19.94], [-3.96, 5.95, 21.21], [-1.98, 3.96, 22.82], [-3.96, 3.96, 24.17], [-1.98, 5.95, 24.17], [-3.96, 5.95, 25.52], [-1.98, 3.97, 27.2], [-3.97, 3.95, 28.37], [-1.97, 5.94, 28.4], [-3.99, 5.92, 29.68], [-2.07, 3.96, 31.3], [-1.95, 5.67, 32.75], [-3.97, 7.92, 7.71], [-3.96, 9.9, 8.5], [-1.98, 7.93, 10.25], [-3.96, 7.93, 11.49], [-1.98, 9.91, 11.51], [-3.96, 9.91, 12.77], [-1.98, 7.93, 14.36], [-3.96, 7.93, 15.71], [-1.98, 9.91, 15.71], [-3.96, 9.91, 17.06], [-1.98, 7.93, 18.67], [-3.96, 7.93, 19.94], [-1.98, 9.91, 19.94], [-3.96, 9.91, 21.21], [-1.98, 7.93, 22.82], [-3.96, 7.93, 24.17], [-1.98, 9.91, 24.17], [-3.96, 9.91, 25.52], [-1.99, 7.94, 27.26], [-3.96, 7.97, 28.44], [-1.99, 9.92, 28.55], [-3.95, 9.94, 29.84], [-2.03, 7.53, 31.24], [-1.9, 8.88, 33.02], [3.96, 7.92, 7.71], [0.0, 1.97, 8.5], [-5.94, 3.97, 10.25], [-7.93, 3.96, 11.49], [-5.95, 5.95, 11.51], [0.0, 1.98, 12.77], [-5.95, 3.96, 14.36], [0.0, 0.0, 15.71], [-5.95, 5.95, 15.71], [0.0, 1.98, 17.06], [-5.95, 3.96, 18.67], [0.0, 0.0, 19.94], [-5.95, 5.95, 19.94], [0.0, 1.98, 21.21], [-5.95, 3.96, 22.82], [0.0, 0.0, 24.17], [-5.95, 5.95, 24.17], [0.0, 1.98, 25.52], [-5.97, 3.95, 27.22], [-3.96, 11.88, 28.41], [-5.96, 5.98, 28.3], [-0.04, 2.0, 29.72], [-6.0, 4.35, 31.05], [-6.02, 5.78, 32.72], [-0.01, 3.95, 7.71], [0.0, 5.94, 8.5], [-5.94, 7.93, 10.25], [0.0, 3.96, 11.49], [1.98, 5.95, 11.51], [0.0, 5.95, 12.77], [1.98, 3.96, 14.36], [0.0, 3.96, 15.71], [1.98, 5.95, 15.71], [0.0, 5.95, 17.06], [1.98, 3.96, 18.67], [0.0, 3.96, 19.94], [1.98, 5.95, 19.94], [0.0, 5.95, 21.21], [1.98, 3.96, 22.82], [0.0, 3.96, 24.17], [1.98, 5.95, 24.17], [0.0, 5.95, 25.52], [1.98, 4.0, 27.21], [0.0, 3.98, 28.42], [1.99, 5.93, 28.54], [0.0, 5.92, 29.83], [-5.9, 7.56, 31.4], [2.11, 5.67, 32.47], [-0.01, 7.92, 7.71], [0.0, 9.9, 8.5], [1.98, 7.93, 10.25], [0.0, 7.93, 11.49], [-1.98, 1.98, 11.51], [-3.96, 1.98, 12.77], [1.98, 7.93, 14.36], [0.0, 7.93, 15.71], [-1.98, 1.98, 15.71], [-3.96, 1.98, 17.06], [1.98, 7.93, 18.67], [0.0, 7.93, 19.94], [-1.98, 1.98, 19.94], [-3.96, 1.98, 21.21], [1.98, 7.93, 22.82], [0.0, 7.93, 24.17], [-1.98, 1.98, 24.17], [-3.96, 1.98, 25.52], [1.96, 7.91, 27.29], [-0.02, 7.92, 28.45], [-2.0, 2.0, 28.41], [-3.96, 1.99, 29.79], [2.02, 7.97, 31.14], [-2.26, 1.83, 32.5], [-0.06, 1.68, 52.77], [-0.05, 1.68, 50.82], [0.94, 3.66, 50.84], [-6.0, 4.65, 50.84], [-5.01, 6.63, 48.78], [-2.03, 7.63, 48.85], [-5.02, 6.64, 46.81], [-6.01, 4.65, 46.81], [0.93, 3.66, 46.81], [-0.06, 1.68, 44.97], [-5.01, 6.63, 44.84], [-0.06, 1.68, 43.0], [0.93, 3.66, 43.0], [-6.01, 4.66, 43.0], [-5.02, 6.64, 41.16], [-2.04, 7.62, 41.03], [-5.02, 6.64, 39.19], [-6.01, 4.65, 39.19], [0.93, 3.66, 39.19], [-0.38, 2.1, 36.43], [-5.05, 6.52, 37.14], [-1.8, 3.02, 35.35], [-1.01, 4.83, 34.5], [-0.72, 2.41, 33.56], [-3.91, 9.65, 32.33], [1.93, 5.64, 52.77], [1.93, 5.64, 50.82], [2.92, 7.62, 50.84], [-4.02, 8.61, 50.84], [-3.03, 10.6, 48.78], [-4.01, 3.66, 48.85], [-3.04, 10.6, 46.81], [-4.03, 8.62, 46.81], [2.91, 7.63, 46.81], [1.92, 5.64, 44.97], [-3.03, 10.6, 44.84], [1.92, 5.65, 43.0], [2.91, 7.63, 43.0], [-4.03, 8.62, 43.0], [-3.03, 10.6, 41.16], [-4.02, 3.66, 41.03], [-3.04, 10.6, 39.19], [-4.03, 8.62, 39.19], [2.91, 7.63, 39.19], [1.89, 5.53, 36.81], [-3.05, 10.59, 37.14], [0.34, 6.7, 35.7], [1.13, 9.27, 34.54], [2.14, 6.39, 34.25], [-6.68, 4.39, 33.72], [-4.02, 3.66, 52.77], [-4.02, 3.66, 50.82], [-3.03, 5.64, 50.84], [-2.04, 2.67, 50.84], [-1.05, 4.65, 48.78], [1.93, 5.65, 48.85], [-1.05, 4.66, 46.81], [-2.04, 2.67, 46.81], [-3.03, 5.65, 46.81], [-4.03, 3.66, 44.97], [-1.05, 4.65, 44.84], [-4.03, 3.66, 43.0], [-3.04, 5.64, 43.0], [-2.04, 2.67, 43.0], [-1.05, 4.65, 41.16], [1.92, 5.64, 41.03], [-1.05, 4.66, 39.19], [-2.04, 2.67, 39.19], [-3.03, 5.65, 39.19], [-3.32, 3.31, 36.74], [-1.0, 4.72, 37.15], [-5.43, 4.15, 35.59], [-5.35, 6.55, 34.29], [-3.4, 4.04, 34.25], [0.25, 5.77, 32.37], [-2.04, 7.62, 52.77], [-2.03, 7.62, 50.82], [-1.04, 9.61, 50.84], [-0.05, 6.63, 50.84], [0.94, 8.62, 48.78], [-0.05, 1.68, 48.85], [0.93, 8.62, 46.81], [-0.06, 6.64, 46.81], [-1.05, 9.61, 46.81], [-2.04, 7.63, 44.97], [0.93, 8.62, 44.84], [-2.05, 7.63, 43.0], [-1.05, 9.61, 43.0], [-0.06, 6.64, 43.0], [0.93, 8.62, 41.16], [-0.06, 1.68, 41.03], [0.93, 8.62, 39.19], [-0.06, 6.64, 39.19], [-1.05, 9.61, 39.19], [-2.37, 7.65, 36.87], [1.05, 8.58, 37.16], [-4.01, 8.43, 35.69], [-1.97, 9.86, 34.63], [-2.28, 7.16, 33.99], [-0.36, 9.81, 32.25]], "relaxed_positions_A": [[-3.97, 3.95, 7.71], [-3.96, 5.94, 8.5], [-1.98, 3.97, 10.25], [-3.96, 3.96, 11.49], [-1.98, 5.95, 11.51], [-3.96, 5.95, 12.77], [-1.98, 3.96, 14.36], [-3.96, 3.96, 15.71], [-1.98, 5.95, 15.71], [-3.96, 5.95, 17.06], [-1.98, 3.96, 18.67], [-3.96, 3.96, 19.94], [-1.98, 5.95, 19.94], [-3.96, 5.95, 21.21], [-1.98, 3.96, 22.82], [-3.96, 3.96, 24.17], [-1.98, 5.95, 24.17], [-3.96, 5.95, 25.52], [-1.99, 3.98, 27.23], [-3.99, 3.96, 28.42], [-1.98, 5.95, 28.44], [-4.01, 5.94, 29.73], [-2.08, 3.94, 31.38], [-1.97, 5.69, 32.8], [-3.97, 7.92, 7.71], [-3.96, 9.9, 8.5], [-1.98, 7.93, 10.25], [-3.96, 7.93, 11.49], [-1.98, 9.91, 11.51], [-3.96, 9.91, 12.77], [-1.98, 7.93, 14.36], [-3.96, 7.93, 15.71], [-1.98, 9.91, 15.71], [-3.96, 9.91, 17.06], [-1.98, 7.93, 18.67], [-3.96, 7.93, 19.94], [-1.98, 9.91, 19.94], [-3.96, 9.91, 21.21], [-1.98, 7.93, 22.82], [-3.96, 7.93, 24.17], [-1.98, 9.91, 24.17], [-3.96, 9.91, 25.52], [-2.0, 7.94, 27.27], [-3.97, 7.97, 28.48], [-1.99, 9.93, 28.54], [-3.95, 9.96, 29.84], [-2.04, 7.54, 31.33], [-1.7, 8.76, 33.13], [3.96, 7.92, 7.71], [0.0, 1.97, 8.5], [-5.94, 3.97, 10.25], [-7.93, 3.96, 11.49], [-5.95, 5.95, 11.51], [0.0, 1.98, 12.77], [-5.95, 3.96, 14.36], [0.0, 0.0, 15.71], [-5.95, 5.95, 15.71], [0.0, 1.98, 17.06], [-5.95, 3.96, 18.67], [0.0, 0.0, 19.94], [-5.95, 5.95, 19.94], [0.0, 1.98, 21.21], [-5.95, 3.96, 22.82], [0.0, 0.0, 24.17], [-5.95, 5.95, 24.17], [0.0, 1.98, 25.52], [-5.97, 3.97, 27.22], [-3.97, 11.9, 28.43], [-5.96, 5.98, 28.34], [-0.02, 2.01, 29.75], [-6.01, 4.34, 31.12], [-6.1, 5.73, 32.81], [-0.01, 3.95, 7.71], [0.0, 5.94, 8.5], [-5.94, 7.93, 10.25], [0.0, 3.96, 11.49], [1.98, 5.95, 11.51], [0.0, 5.95, 12.77], [1.98, 3.96, 14.36], [0.0, 3.96, 15.71], [1.98, 5.95, 15.71], [0.0, 5.95, 17.06], [1.98, 3.96, 18.67], [0.0, 3.96, 19.94], [1.98, 5.95, 19.94], [0.0, 5.95, 21.21], [1.98, 3.96, 22.82], [0.0, 3.96, 24.17], [1.98, 5.95, 24.17], [0.0, 5.95, 25.52], [1.98, 4.01, 27.23], [-0.0, 3.99, 28.44], [1.99, 5.95, 28.54], [-0.0, 5.94, 29.81], [-5.93, 7.52, 31.52], [2.1, 5.78, 32.43], [-0.01, 7.92, 7.71], [0.0, 9.9, 8.5], [1.98, 7.93, 10.25], [0.0, 7.93, 11.49], [-1.98, 1.98, 11.51], [-3.96, 1.98, 12.77], [1.98, 7.93, 14.36], [0.0, 7.93, 15.71], [-1.98, 1.98, 15.71], [-3.96, 1.98, 17.06], [1.98, 7.93, 18.67], [0.0, 7.93, 19.94], [-1.98, 1.98, 19.94], [-3.96, 1.98, 21.21], [1.98, 7.93, 22.82], [0.0, 7.93, 24.17], [-1.98, 1.98, 24.17], [-3.96, 1.98, 25.52], [1.96, 7.93, 27.27], [-0.03, 7.94, 28.48], [-2.02, 2.0, 28.45], [-3.98, 2.0, 29.79], [2.03, 7.99, 31.27], [-2.25, 1.94, 32.49], [-0.02, 1.61, 52.73], [-0.02, 1.61, 50.78], [0.97, 3.6, 50.8], [-5.97, 4.58, 50.8], [-4.98, 6.57, 48.74], [-2.0, 7.56, 48.81], [-4.99, 6.57, 46.77], [-5.98, 4.59, 46.78], [0.96, 3.6, 46.77], [-0.03, 1.62, 44.94], [-4.98, 6.57, 44.8], [-0.03, 1.62, 42.96], [0.96, 3.6, 42.96], [-5.98, 4.59, 42.96], [-4.98, 6.57, 41.12], [-2.01, 7.56, 40.99], [-4.99, 6.57, 39.15], [-5.98, 4.59, 39.15], [0.96, 3.6, 39.15], [-0.36, 2.04, 36.41], [-5.03, 6.48, 37.09], [-1.75, 3.04, 35.35], [-1.01, 4.86, 34.46], [-0.61, 2.44, 33.61], [-3.99, 9.71, 32.27], [1.96, 5.58, 52.73], [1.96, 5.58, 50.78], [2.95, 7.56, 50.8], [-3.99, 8.55, 50.8], [-3.0, 10.54, 48.74], [-3.98, 3.6, 48.81], [-3.0, 10.54, 46.77], [-3.99, 8.55, 46.78], [2.95, 7.56, 46.77], [1.95, 5.58, 44.94], [-3.0, 10.53, 44.8], [1.95, 5.58, 42.96], [2.94, 7.56, 42.96], [-3.99, 8.56, 42.96], [-3.0, 10.54, 41.12], [-3.99, 3.6, 40.99], [-3.0, 10.54, 39.15], [-3.99, 8.55, 39.15], [2.95, 7.56, 39.15], [1.9, 5.43, 36.88], [-3.08, 10.55, 37.09], [0.39, 6.6, 35.78], [1.19, 9.31, 34.47], [2.12, 6.24, 34.33], [-6.65, 4.29, 33.8], [-3.99, 3.59, 52.73], [-3.98, 3.6, 50.78], [-2.99, 5.58, 50.8], [-2.0, 2.6, 50.8], [-1.01, 4.59, 48.74], [1.97, 5.58, 48.81], [-1.02, 4.59, 46.77], [-2.01, 2.61, 46.78], [-3.0, 5.58, 46.77], [-3.99, 3.6, 44.94], [-1.02, 4.59, 44.8], [-3.99, 3.6, 42.96], [-3.0, 5.58, 42.96], [-2.01, 2.61, 42.96], [-1.02, 4.59, 41.12], [1.96, 5.58, 40.99], [-1.02, 4.59, 39.15], [-2.01, 2.61, 39.15], [-3.0, 5.58, 39.15], [-3.27, 3.24, 36.75], [-0.98, 4.66, 37.04], [-5.38, 4.08, 35.66], [-5.4, 6.5, 34.37], [-3.41, 4.05, 34.29], [0.26, 5.85, 32.3], [-2.01, 7.56, 52.73], [-2.0, 7.56, 50.78], [-1.01, 9.54, 50.8], [-0.02, 6.57, 50.8], [0.97, 8.55, 48.74], [-0.01, 1.62, 48.81], [0.96, 8.56, 46.77], [-0.03, 6.57, 46.78], [-1.02, 9.55, 46.77], [-2.01, 7.56, 44.94], [0.97, 8.55, 44.8], [-2.01, 7.56, 42.96], [-1.02, 9.55, 42.96], [-0.03, 6.57, 42.96], [0.96, 8.55, 41.12], [-0.03, 1.61, 40.99], [0.96, 8.56, 39.15], [-0.03, 6.57, 39.15], [-1.02, 9.55, 39.15], [-2.38, 7.63, 36.9], [1.1, 8.49, 37.12], [-4.03, 8.41, 35.73], [-1.8, 9.79, 34.69], [-2.33, 7.19, 34.05], [-0.37, 9.79, 32.28]], "largest_force_eV_per_A": 0.038}, "notes_on_the_results": {"warnings": ["LaCuOS's bare levels, and so the dipole, are those of its partly filled plane, and may be far from a real surface's. So may the line-up, where the crystals hardly bond.", "In the slab of PbF₄, the elements' potentials have shifted from the bulk's by amounts that differ by 0.39 eV, and their mean places its edges.", "In r²SCAN's narrower gaps the two crystals' bands overlap, so charge that passes between them may make the offsets too small.", "The joined cell has rearranged, moving an atom of Cu in LaCuOS by 1.3 Å and an atom of F in PbF₄ by 4.4 Å, and another search could end elsewhere.", "The crystals have begun to react or mix, and the values include that. These atoms have lost at least half of their shortest bonds to their own crystal, and are bonded to the other: 1 Cu of LaCuOS (from S to F) and 7 F of PbF₄ (from Pb to Cu).", "The calculated cell of PbF₄ differs in shape from its measured one by over 5%, so the fit and the strains may not be the real crystal's."]}, "run_times": ["structure search with the learned potential PET-MAD and D3 (220 atoms): 676 s on 16 vCPUs (AMD EPYC).", "r²SCAN+rVV10 potentials and edges of a bulk crystal in our DFT code, 2 runs (5 to 8 atoms): 4 to 5 s each on 16 vCPUs (AMD EPYC).", "HSE06 band edges of a bulk crystal in our DFT code, 2 runs (5 to 8 atoms): 6 to 9 s each on 16 vCPUs (AMD EPYC).", "r²SCAN+rVV10 relaxation of a slab in our DFT code, 3 runs (100 to 220 atoms): 161 to 874 s each on 16 vCPUs (Intel Xeon).", "r²SCAN+rVV10 single point of a slab in our DFT code (220 atoms): 705 s on 60 vCPUs (Intel Xeon).", "r²SCAN+rVV10 single point of a slab in our DFT code, 2 runs (100 to 120 atoms): 132 to 292 s each on 16 vCPUs (Intel Xeon)."]}